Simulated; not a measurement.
{"formula": "Rb2FeF5", "space_group": "Pnma", "property": "Bader charges", "method": {"name": "r²SCAN+U (U = 2.5 eV on Fe), with Bader's analysis of the density", "program": "our DFT code", "known_error": "In our tests on over 100 crystals, our DFT code's and VASP's mean charges of an element differed by 0.01 e in the median, and by about 0.3 e at most, in perchlorates, where our DFT code's match a calculation with all the electrons."}, "notes": ["A Bader charge is not an oxidation state: in a salt it's usually smaller, and in an alloy it also counts how the atoms share the space.", "Our own script averages the atoms' charges, and gives any maximum of the density on a bond between two like atoms of a non-metal or metalloid to those atoms.", "The remaining notes are on the crystal's structure and ground state.", "In our tests on five chlorides and bromides, the gap in r²SCAN with a U was up to 1.5 eV too narrow. We have tested no fluoride, whose gap may be several eV too narrow.", "r²SCAN+U can choose the wrong magnetic order, or give one to a crystal that really has none."], "structure": {"cell": {"a": 7.529, "b": 5.816, "c": 12}, "sites": [["Rb", "4c", 0.0146, 0.25, 0.2231], ["Rb", "4c", 0.3452, 0.25, 0.9156], ["Fe", "4c", 0.336, 0.25, 0.564], ["F", "4a", 0, 0, 0], ["F", "4c", 0.2179, 0.25, 0.4207], ["F", "4c", 0.486, 0.25, 0.691], ["F", "8d", 0.1886, 0.0106, 0.6183]], "relaxed_in": "r²SCAN+U (U = 2.5 eV on Fe)", "starting_structure": "a measured one from the Crystallography Open Database"}, "values": {"mean_charges_e": {"Rb": 0.91, "Fe": 2.11, "F": -0.79}, "mean_basin_volumes_Å3": {"Rb": 24.4, "Fe": 7.3, "F": 15.0}}, "ground_state": {"method": "r²SCAN+U", "program": "our DFT code", "energy_above_hull_meV_per_atom": 0, "magnetic_order": "antiferromagnetic"}, "run_times": {"this_property": ["Our DFT code, r²SCAN+U single point with Bader charges (32 atoms, 105 k-points, spin-polarised): 89 s on 16 vCPUs (AMD EPYC)."]}}